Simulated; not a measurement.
{"material": "P6₃/mmc Ti₂AlN(0001) on P6₃/mcm Ti₅Si₃(10-10)", "family": "joints between two conductors", "design": {"substrate": "Ti5Si3", "film": "Ti2AlN", "fit": 1}, "method": "One abrupt interface between two stoichiometric slabs in vacuum, at 0 K, with the film strained to the substrate. Indices are on the axes of each space group's standard setting. Each crystal was relaxed beforehand in r²SCAN+rVV10 in VASP. The learned potential PET-MAD ranked its faces and endings, and with D3 chose the arrangement, and but for magnetic metals and some other magnets set the film's thinning and inner displacements and each slab's far face, which DFT holds as they are. r²SCAN+rVV10 in our DFT code (PAW, 480 eV, dipole correction) relaxed up to 6 Å on each side of the interface, and the same atoms of each slab alone, for up to three pairs of endings. The values are those of the pair with the highest work of separation less the cost of its two cuts, which is the potential's less what the bare slabs gain in DFT.", "check_against_measurements": {"summary": "The works were compared with published values for 30 pairs. The 6 pairs of solid elements, whose values rest on estimated surface energies, were 0.27 J/m² off (root mean square), but the 24 of a metal on a carbide, nitride or boride, mostly measured as liquid drops and then raised by 28% (the median by which the solid metals' calculated surface energies exceed their liquids' measured surface tensions), were 1.3 J/m² too high on average, and their differences hardly beat predicting none (1.15 against 1.26 J/m²). The work functions of 41 faces, nearly all of elements, were 0.31 eV off, and 0.11 eV too low on average. Works between other compounds, and the distance, are unchecked. About a fifth of the library was added after this comparison: most of its magnets, ordered alloys and semimetals, every crystal of over 24 atoms, and those with Pr, Nd or a noble gas.", "properties": {"work of separation": {"bar": "missed, with an error in a change of 1.18 J/m², against a bar of 0.45 and 1.44 for predicting no change", "least_change_taken_as_resolved": "1.45 J/m²"}, "contact potential": {"bar": "missed, with an error in a change of 0.41 eV, against a bar of 0.30 and 0.82 for predicting no change", "least_change_taken_as_resolved": "0.45 eV"}}}, "warnings": ["Nothing tests how far the two crystals would react in time, or whether this interface could be grown. Other faces, endings or oxygen contents can give very different values."], "substrate": {"formula": "Ti5Si3", "space_group": "P6_3/mcm", "lattice_lengths_A": [7.44, 7.44, 5.104], "face": "(10-10)", "cells_in_the_ending": 1, "outer_planes_before_relaxing": "Si₂, Ti₂ at 0.4 Å, Ti₂ at 0.9 Å, Ti₂Si₂ at 2.5 Å", "on_the_relaxed_bare_face": "each element's outermost atom lies at a depth of 0.0 Å for Si and 0.4 Å for Ti", "bare_work_function_eV": 4.66}, "film": {"formula": "Ti2AlN", "space_group": "P6_3/mmc", "lattice_lengths_A": [2.975, 2.975, 13.605], "face": "(0001)", "cells_in_the_ending": 1, "outer_planes_before_relaxing": "Ti, N at 1.2 Å, Ti at 2.3 Å", "on_the_relaxed_bare_face": "each element's outermost atom lies at a depth of 0.0 Å for Ti, 1.1 Å for N and 4.5 Å for Al", "note": "The lattice lengths are the unstrained crystal's, and the bare levels the strained film's.", "bare_work_function_eV": 4.87}, "fit": "10 cells of Ti₂AlN(0001) on 2 of Ti₅Si₃(10-10), with [1-100] along [0001], in 75.9 Å² and 144 atoms; the film is strained by +0.0% and −1.0% in the plane and +0.3% along its normal", "values": {"work_of_separation_J_per_m2": 4.6, "shortest_distance_across_A": 2.52, "contact_potential_eV": 0.2}, "standard_errors": {}, "definitions": {"work_of_separation_J_per_m2": "The energy to part the interface into two relaxed slabs, with the film still strained.", "shortest_distance_across_A": "The shortest distance between an atom of the substrate and one of the film.", "contact_potential_eV": "The film's work function less the substrate's, on the bare faces that join."}, "search": ["the learned potential PET-MAD, with D3's dispersion, relaxed 48 placings of 6 pairs of endings, and has a work of separation of 5.23 J/m² for this one", "Ti₅Si₃ ends, before relaxing and in one cell of its face, in Si₂, Ti₂ at 0.4 Å, Ti₂ at 0.9 Å, Ti₂Si₂ at 2.5 Å", "Ti₂AlN ends, before relaxing and in one cell of its face, in Ti, N at 1.2 Å, Ti at 2.3 Å"], "other_endings": ["in the same DFT with Ti₅Si₃ ending in Ti₂, Ti₂ at 0.5 Å, Si₂ at 0.9 Å, Si₂ at 2.3 Å, which ranks 0.26 J/m² behind: contact potential +1.23 eV and work of separation 4.37 J/m², with a bare work function of 3.64 eV for Ti₅Si₃ and Ti–Ti nearest across (its joined cell's furthest atom, of Si, moved 0.45 Å)", "in the same DFT with Ti₅Si₃ ending in Ti₂Si₂, Ti₂ at 1.6 Å, Ti₂ at 2.1 Å, Si₂ at 2.5 Å, which ranks 0.38 J/m² behind: contact potential +0.90 eV and work of separation 4.25 J/m², with a bare work function of 3.97 eV for Ti₅Si₃ and Ti–Si nearest across (its joined cell's furthest atom, of Ti, moved 0.26 Å)"], "bonding": "shortest distance across 2.52 Å (Ti–Si, the film's atom first); contacts within 1.17 times their covalent radii and 0.7 Å of both atoms' shortest: Ti–Si 15.8 per nm² at 2.52–2.74 Å, Ti–Ti 18.4 per nm² at 2.65–3.23 Å", "structure": {"cell_A": [[5.104, 0.0, 0.0], [0.0, 14.88, 0.0], [0.0, 0.0, 38.4]], "symbols": "Si Si Ti Ti Ti Ti Ti Ti Si Si Ti Ti Ti Ti Si Si Si Si Ti Ti Ti Ti Ti Ti Si Si Ti Ti Ti Ti Si Si Si Si Ti Ti Ti Ti Ti Ti Si Si Ti Ti Ti Ti Si Si Si Si Ti Ti Ti Ti Ti Ti Si Si Ti Ti Ti Ti Si Si Al Ti N Ti Al Ti N Ti Al Ti N Ti Al Ti N Ti Al Ti N Ti Al Ti N Ti Al Ti N Ti Al Ti N Ti Al Ti N Ti Al Ti N Ti Al Ti N Ti Al Ti N Ti Al Ti N Ti Al Ti N Ti Al Ti N Ti Al Ti N Ti Al Ti N Ti Al Ti N Ti Al Ti N Ti Al Ti N Ti", "substrate_atoms": 64, "positions_from_the_learned_potential_A": [[3.83, 5.2, 6.82], [1.28, 2.25, 6.82], [0.0, 7.45, 7.19], [2.55, 7.45, 7.19], [1.28, 4.68, 7.66], [3.83, 2.78, 7.68], [3.83, 5.54, 9.36], [1.28, 1.9, 9.36], [3.83, 0.82, 9.32], [1.27, 6.62, 9.32], [3.83, 2.79, 10.94], [1.27, 4.65, 10.94], [0.0, 0.0, 11.47], [2.55, 0.0, 11.47], [1.28, 2.26, 11.85], [3.83, 5.18, 11.85], [3.83, 1.46, 13.24], [1.28, 5.98, 13.24], [0.02, 3.72, 13.61], [2.57, 3.73, 13.61], [1.28, 0.92, 14.14], [3.83, 6.53, 14.14], [3.86, 1.83, 15.75], [1.31, 5.62, 15.75], [3.86, 4.56, 15.73], [1.31, 2.88, 15.73], [3.93, 6.46, 17.5], [1.38, 0.99, 17.51], [0.1, 3.86, 17.8], [2.66, 3.58, 17.8], [1.49, 5.96, 18.23], [4.04, 1.48, 18.23], [3.83, 12.64, 6.82], [1.28, 9.69, 6.82], [0.0, 0.01, 7.19], [2.55, 0.01, 7.19], [1.28, 12.12, 7.66], [3.83, 10.22, 7.68], [3.83, 12.98, 9.36], [1.28, 9.34, 9.36], [3.83, 8.26, 9.32], [1.27, 14.06, 9.32], [3.83, 10.23, 10.94], [1.27, 12.09, 10.94], [0.0, 7.44, 11.47], [2.55, 7.44, 11.47], [1.28, 9.7, 11.85], [3.83, 12.62, 11.85], [3.83, 8.9, 13.24], [1.28, 13.42, 13.24], [5.09, 11.16, 13.61], [2.54, 11.16, 13.61], [1.27, 8.36, 14.14], [3.83, 13.96, 14.15], [3.8, 9.26, 15.75], [1.25, 13.06, 15.75], [3.8, 12.0, 15.73], [1.25, 10.32, 15.73], [3.72, 13.91, 17.49], [1.16, 8.42, 17.5], [5.02, 11.02, 17.8], [2.46, 11.31, 17.81], [1.05, 13.41, 18.26], [3.6, 8.92, 18.26], [0.85, 10.41, 31.58], [0.0, 11.9, 29.35], [4.25, 10.42, 28.17], [0.85, 10.42, 27.01], [0.0, 11.91, 24.8], [0.86, 10.42, 22.59], [4.28, 10.42, 21.43], [0.02, 11.96, 20.29], [0.85, 13.39, 31.58], [0.0, 14.88, 29.35], [4.25, 13.39, 28.17], [0.85, 13.39, 27.01], [0.0, 0.0, 24.8], [0.86, 13.39, 22.58], [4.26, 13.41, 21.43], [5.1, 0.01, 20.2], [3.4, 11.9, 31.58], [2.55, 13.39, 29.35], [1.7, 11.91, 28.17], [3.4, 11.91, 27.01], [2.56, 13.4, 24.8], [3.42, 11.9, 22.59], [1.72, 11.9, 21.43], [2.57, 13.38, 20.26], [0.85, 1.49, 31.58], [0.0, 2.98, 29.35], [4.25, 1.49, 28.17], [0.85, 1.49, 27.01], [0.0, 2.98, 24.8], [0.85, 1.48, 22.58], [4.23, 1.48, 21.46], [5.08, 2.92, 20.29], [3.4, 14.88, 31.58], [2.55, 1.49, 29.35], [1.7, 0.0, 28.17], [3.4, 0.0, 27.01], [2.56, 1.49, 24.8], [3.4, 14.88, 22.58], [1.7, 14.88, 21.41], [2.52, 1.5, 20.26], [0.85, 4.46, 31.58], [0.0, 5.95, 29.35], [4.25, 4.47, 28.17], [0.85, 4.47, 27.01], [0.0, 5.96, 24.8], [0.84, 4.46, 22.58], [4.24, 4.45, 21.43], [5.07, 5.94, 20.26], [3.4, 2.97, 31.58], [2.55, 4.46, 29.35], [1.7, 2.98, 28.17], [3.4, 2.98, 27.01], [2.56, 4.47, 24.8], [3.39, 2.98, 22.59], [1.69, 2.99, 21.43], [2.53, 4.52, 20.29], [0.85, 7.44, 31.58], [0.0, 8.93, 29.35], [4.25, 7.44, 28.17], [0.85, 7.44, 27.01], [0.0, 8.93, 24.8], [0.85, 7.44, 22.58], [4.25, 7.45, 21.41], [0.02, 8.94, 20.26], [3.4, 5.95, 31.58], [2.55, 7.44, 29.35], [1.7, 5.95, 28.17], [3.4, 5.95, 27.01], [2.56, 7.44, 24.8], [3.4, 5.96, 22.58], [1.68, 5.96, 21.45], [2.55, 7.43, 20.2], [3.4, 8.93, 31.58], [2.55, 10.42, 29.35], [1.7, 8.93, 28.17], [3.4, 8.93, 27.01], [2.56, 10.42, 24.8], [3.41, 8.93, 22.58], [1.71, 8.91, 21.43], [2.57, 10.36, 20.3]], "relaxed_positions_A": [[3.83, 5.2, 6.82], [1.28, 2.25, 6.82], [0.0, 7.45, 7.19], [2.55, 7.45, 7.19], [1.28, 4.68, 7.66], [3.83, 2.78, 7.68], [3.83, 5.54, 9.36], [1.28, 1.9, 9.36], [3.83, 0.82, 9.32], [1.27, 6.62, 9.32], [3.83, 2.79, 10.94], [1.27, 4.65, 10.94], [0.0, 0.0, 11.47], [2.55, 0.0, 11.47], [1.28, 2.26, 11.85], [3.83, 5.18, 11.85], [3.83, 1.46, 13.24], [1.28, 5.98, 13.24], [0.01, 3.72, 13.62], [2.56, 3.72, 13.62], [1.27, 0.93, 14.14], [3.82, 6.51, 14.14], [3.84, 1.84, 15.75], [1.29, 5.6, 15.75], [3.85, 4.55, 15.75], [1.3, 2.89, 15.75], [3.91, 6.44, 17.51], [1.35, 1.0, 17.51], [0.07, 3.86, 17.82], [2.62, 3.58, 17.82], [1.48, 5.97, 18.25], [4.03, 1.47, 18.25], [3.83, 12.64, 6.82], [1.28, 9.69, 6.82], [0.0, 0.01, 7.19], [2.55, 0.01, 7.19], [1.28, 12.12, 7.66], [3.83, 10.22, 7.68], [3.83, 12.98, 9.36], [1.28, 9.34, 9.36], [3.83, 8.26, 9.32], [1.27, 14.06, 9.32], [3.83, 10.23, 10.94], [1.27, 12.09, 10.94], [0.0, 7.44, 11.47], [2.55, 7.44, 11.47], [1.28, 9.7, 11.85], [3.83, 12.62, 11.85], [3.83, 8.9, 13.24], [1.28, 13.42, 13.24], [5.08, 11.16, 13.63], [2.53, 11.16, 13.63], [1.27, 8.37, 14.15], [3.82, 13.95, 14.15], [3.79, 9.27, 15.76], [1.24, 13.05, 15.76], [3.78, 11.99, 15.76], [1.23, 10.33, 15.76], [3.72, 13.9, 17.5], [1.17, 8.42, 17.5], [4.99, 11.03, 17.85], [2.44, 11.29, 17.85], [1.05, 13.42, 18.28], [3.61, 8.9, 18.28], [0.89, 10.41, 31.65], [0.04, 11.9, 29.42], [4.29, 10.41, 28.24], [0.89, 10.42, 27.07], [0.05, 11.9, 24.87], [0.9, 10.42, 22.62], [4.32, 10.42, 21.47], [0.07, 11.97, 20.32], [0.89, 13.39, 31.65], [0.04, 14.88, 29.42], [4.29, 13.39, 28.24], [0.89, 13.39, 27.07], [0.05, 0.0, 24.87], [0.89, 13.4, 22.63], [4.3, 13.41, 21.46], [5.13, 0.01, 20.23], [3.45, 11.9, 31.65], [2.59, 13.39, 29.42], [1.74, 11.9, 28.24], [3.45, 11.9, 27.07], [2.6, 13.39, 24.87], [3.45, 11.9, 22.62], [1.76, 11.9, 21.47], [2.6, 13.38, 20.29], [0.89, 1.48, 31.65], [0.04, 2.97, 29.42], [4.29, 1.49, 28.24], [0.89, 1.49, 27.07], [0.05, 2.98, 24.87], [0.88, 1.48, 22.61], [4.26, 1.47, 21.48], [5.14, 2.91, 20.3], [3.45, 14.87, 31.65], [2.59, 1.48, 29.42], [1.74, -0.0, 28.24], [3.45, -0.0, 27.07], [2.6, 1.49, 24.87], [3.44, 14.88, 22.62], [1.74, 14.87, 21.44], [2.56, 1.49, 20.29], [0.89, 4.46, 31.65], [0.04, 5.95, 29.42], [4.29, 4.46, 28.24], [0.89, 4.46, 27.07], [0.05, 5.95, 24.87], [0.88, 4.46, 22.62], [4.29, 4.45, 21.45], [5.11, 5.95, 20.29], [3.45, 2.97, 31.65], [2.59, 4.46, 29.42], [1.74, 2.97, 28.24], [3.45, 2.98, 27.07], [2.6, 4.46, 24.87], [3.43, 2.98, 22.62], [1.74, 2.99, 21.45], [2.58, 4.53, 20.3], [0.89, 7.43, 31.65], [0.04, 8.92, 29.42], [4.29, 7.44, 28.24], [0.89, 7.44, 27.07], [0.05, 8.93, 24.87], [0.89, 7.44, 22.62], [4.29, 7.45, 21.44], [0.05, 8.94, 20.29], [3.45, 5.95, 31.65], [2.59, 7.44, 29.42], [1.74, 5.95, 28.24], [3.45, 5.95, 27.07], [2.6, 7.44, 24.87], [3.43, 5.96, 22.61], [1.71, 5.97, 21.48], [2.58, 7.43, 20.23], [3.45, 8.92, 31.65], [2.59, 10.41, 29.42], [1.74, 8.93, 28.24], [3.45, 8.93, 27.07], [2.6, 10.42, 24.87], [3.45, 8.92, 22.63], [1.74, 8.91, 21.46], [2.62, 10.35, 20.32]], "largest_force_eV_per_A": 0.022}, "run_times": ["structure search with the learned potential PET-MAD and D3 (144 atoms): 242 s on 16 vCPUs (AMD EPYC).", "r²SCAN+rVV10 relaxation of a slab in our DFT code, 7 runs (64 to 144 atoms): 70 to 569 s each on 16 vCPUs (AMD EPYC, Intel Xeon).", "r²SCAN+rVV10 single point of a slab in our DFT code, 7 runs (64 to 144 atoms): 24 to 270 s each on 16 vCPUs (AMD EPYC)."]}